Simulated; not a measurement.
{"formula": "PbLuAuS3", "space_group": "Cmcm", "property": "Bader charges", "method": {"name": "r²SCAN, with Bader's analysis of the density", "program": "our DFT code", "known_error": "In our tests on over 100 crystals, our DFT code's and VASP's mean charges of an element differed by 0.01 e in the median, and by about 0.3 e at most, in perchlorates, where our DFT code's match a calculation with all the electrons."}, "notes": ["Sites are numbered by element in the order of the structure's list, and are given only where an element's atoms differ by 0.05 e or more.", "A Bader charge is not an oxidation state: in a salt it's usually smaller, and in an alloy it also counts how the atoms share the space.", "Our own script averages the atoms' charges, and gives any maximum of the density on a bond between two like atoms of a non-metal or metalloid to those atoms.", "The values leave out spin–orbit coupling.", "The remaining notes are on the crystal's structure and ground state.", "Without spin–orbit coupling, the gap in r²SCAN of a compound of Pb, Bi or Po can be far wider than the real one, as it is in PbTe and Bi₂Te₃.", "With spin–orbit coupling a gap in r²SCAN is usually too narrow, so it needn't be nearer the real one than the gap without."], "values": {"mean_charges_e": {"Pb": 1.1, "Lu": 2.02, "Au": 0.02, "S": -1.05}, "charges_of_unlike_sites_e": {"S1": -1.13, "S2": -1.0}, "mean_basin_volumes_Å3": {"Pb": 24.5, "Lu": 14.0, "Au": 25.3, "S": 27.7}}, "structure": {"cell": {"a": 4.016, "b": 14.26, "c": 10.255}, "sites": [["Pb", "4c", 0, 0.3079, 0.25], ["Lu", "4a", 0, 0, 0], ["Au", "4c", 0, 0.6419, 0.25], ["S", "4c", 0, 0.9447, 0.25], ["S", "8f", 0, 0.3735, 0.5253]], "relaxed_in": "r²SCAN", "starting_structure": "a calculated one from the Open Quantum Materials Database"}, "ground_state": {"method": "r²SCAN", "program": "our DFT code", "energy_above_hull_meV_per_atom": 28, "magnetic_order": "none"}, "run_times": {"this_property": ["Our DFT code, r²SCAN single point with Bader charges (12 atoms, 144 k-points): 41 s on 4 vCPUs (Intel Xeon)."]}}